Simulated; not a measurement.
{"what": "the Sn 3d and O 1s XPS lines at a defect", "defect": "Sn in place of Ga", "passivant": "H", "place": "0.7 Å into the amorphous InGa₃Zn₂O₈ from interface 1, amorphous InGa₃Zn₂O₈ under amorphous Al₂O₃", "stack": "amorphous Al₂O₃ on amorphous InGa₃Zn₂O₈", "model": "The clean cell has 270 atoms and is 11.0 × 11.0 Å in the plane. It repeats 14 Å of amorphous InGa₃Zn₂O₈ and 11 Å of amorphous Al₂O₃, with no vacuum. The periodic stack has 14 Å of amorphous InGa₃Zn₂O₈ and 11 Å of amorphous Al₂O₃, with two abrupt interfaces and no hydrogen. Both glasses were melted and quenched together, with walls to keep their cations from mixing, on the learned potential NEP89, and then annealed on the learned potential PET-MAD, while a restraint kept the layers from polarising along the normal. This one was chosen from 8 that r²SCAN relaxed, by their energies, gaps, built-in fields and odd coordinations. It was quenched as InGaZnO₄, and Ga then replaced half of the In, evenly in depth and on the sites with fewer neighbours. r²SCAN aged it by keeping whichever of 1022 local disturbances lowered it, and relaxed its atoms and its period at a fixed area. The glass rearranged on that replacement, with atoms moving by up to 2.2 Å, so a site may have other neighbours than in the InGaZnO₄ stack. It is one model of many possible local structures.", "method": "XPS binding energies by ΔSCF in VASP 6.6.1, with plane waves to 420 eV and PAW potentials, in the screened hybrid HSE06, the meta-GGA r²SCAN and the GGA PBEsol, each self-consistent. A binding energy is the total energy with one core electron taken from one atom, less the ground state's, with the atoms held. The valence electrons relax about the hole. The hole is spherical and has no spin, and the other core electrons are frozen, so there are no multiplets, spin–orbit splittings, satellites or widths. The structures were relaxed beforehand in our DFT code's HSE06. The runs have the one k-point (¼, ¼, ¼). The electron leaves the cell, and the hole's periodic images are removed by this study's own solution of Komsa and Pasquarello's model, with the layers' calculated optical permittivities. That leaves a lone hole at its nearest interface, with the thick layer on each side going on for ever, and with any layer of under 8.5 Å between them as it is. No layer has free carriers. The defect has the lowest form that a search found near its site, from starts that were built by rule or proposed by learned potentials. It's named as it was built, and its bonds show what it became. Only a few of the added and near atoms have a hole. Most near ones were picked for a bond to an added atom or for the largest change of their potential in our DFT code, so they aren't typical. Each charge has the spin that a search for lower electronic states found in our DFT code, and keeps it with the hole. Of the charges that stayed at the defect, those given are up to three that HSE06 has lowest as the Fermi level crosses the upper half of the gap of amorphous InGa₃Zn₂O₈, with the one at its top, and the neutral one of a bare O vacancy. None under −4 was tried, and those over +4 only for some impurities and added protons. The defect's own images are removed by that model too, with static permittivities, and its cell is lined up with the clean stack at the far atoms. The PAW files are Al_GW, Ga_d, H, In_d, O, Sn_d and Zn. VASP's warning from BRMIX comes once, as a charged cell's run starts from neutral atoms' densities, and is harmless there. Where mixing didn't settle, a run went on by direct minimisation, and any error from FEXCP is that first try's.", "known_errors": "Against measurements, this study's HSE06 values (r²SCAN's at metals) were off on average by 0.32 eV (28.4%) in 55 shifts of atoms at interfaces or defects (with the right sign in 50 of the 51 of 0.3 eV or more), 0.33 eV (12.1%) in 16 shifts between layers (with the right sign in 16 of the 16 of 0.3 eV or more) and 0.42 eV (42% of a typical shift of 1 eV) in 38 lines counted from another element's or from a metal's Fermi level. Our marks are 25% with nine right signs in ten for each of the first two groups, and 0.5 eV for the third. By those, the first misses. Without GeO₂'s values, whose miss led us to change Ge's PAW file, the first group was 0.29 eV (26.6%) off, and the first misses. 49 more measured values have no calculated one. A measured peak's assignment to a bonding is itself often inferred, and some were measured on another shell, as Ga's and Ge's 3d. Of the shifts in the first two groups, O's 12 were 0.50 eV (32.1%) off. As a test of the frozen core, HSE06's shifts between gas molecules were set against all-electron ΔSCF in PySCF: Sn 3d was, in one shift, 0.13 eV (4%) too large; O 1s was, on average over 15 shifts, 0.02 eV (1%) off. In r²SCAN, a cell of twice the area moved six shifts in three clean stacks by up to 0.04 eV (4% of a shift of 1 eV), and a 4 × 4 mesh of k-points by up to 0.01. A shift between two layers includes this model's interface dipole. Its error can only be judged from the band offsets, which have the functional's own error too. Over this study's defects the size checks average 0.02, 0.03 and 0.07 eV at charges 0, ±1 and ±2 (about 9, 3 and 6% of the initial-state changes), though far-reaching forms have none. At ±3 and ±4, where few have one, the correction for the defect's images averages 0.4 eV (25%). No higher charge has one, so those are the least sure. ", "notes": ["With the defect in charge +2, 21 bonds beyond the defect's own atoms have formed or broken, so the changes include a rearrangement of the stack."], "conventions": "A shift is positive where the binding energy is higher, and counts from a layer's mean line in the clean stack: O 1s from that of the amorphous InGa₃Zn₂O₈ and O 1s from that of the amorphous Al₂O₃. A mean line is that of the layer's regular inner atoms, with their mean initial state and the mean screening of up to three of them. A shift's initial-state part is that of the core's Kohn–Sham level in the ground state, and its final-state part is the rest, which comes from how the hole is screened. Where both layers have an element, each atom's shift counts from the layer in which it lies. No shift between the two layers is given, since this model's interface dipole is probably far from a real stack's. Each binding energy is calculated as a difference from the same line in a gas, and put on an absolute scale by the measured Sn 3d₅/₂ at 492.74 eV in SnH₄ (as given in Avanzino and Jolly, Lawrence Berkeley Laboratory report LBL-3932, 1975, on an old scale that is probably about 0.2 eV low) and O 1s at 539.9 eV in H₂O (as given in Huang, J. Chem. Theory Comput., 20, 7990, 2024). A shift uses no measured value. The valence edge of amorphous InGa₃Zn₂O₈ is its bulk's, at the layer's middle in the clean stack, in each functional's own bands, and a crystal's includes spin–orbit coupling. Its distance from this cell's last filled level is our DFT code's, with r²SCAN's for PBEsol. A measurement from the Fermi level is higher by that level's height over the edge. An IAO charge is an atom's charge in our DFT code's intrinsic atomic orbitals, in HSE06, without the hole. Atoms keep their numbers in the clean stack. A depth counts from the plane that divides two layers, which an interface's own atoms can lie on either side of. Interface 1 is amorphous InGa₃Zn₂O₈ under amorphous Al₂O₃. Interface 2 is amorphous InGa₃Zn₂O₈ over amorphous Al₂O₃. Added atoms follow the last. A change is an atom's binding energy with the defect, less its own in the clean stack. Places in Å count from the defect's centre, with z across the layers. In the model of the images the defect is three Gaussian charges of either sign, at that centre and 4 Å above and below it, which add up to its own and are fitted to the far atoms' levels.", "mean_lines_of_the_clean_stack": [{"line": "O 1s", "layer": "amorphous InGa₃Zn₂O₈", "inner_atoms": 45, "of_which_a_hole_counts_in_the_mean": 3, "shift_eV": "the zero", "O 1s binding energy from the valence edge of amorphous InGa₃Zn₂O₈, eV": {"HSE06": 528.02, "r²SCAN": 528.86, "PBEsol": 529.22}, "standard_deviation_of_their_initial_state_shifts_in_PBEsol_eV": 0.39, "slope_of_the_layer's_initial_state_shifts_along_z_in_PBEsol_eV_per_nm": 0.11, "part of the line that is screening by the other layers, in the continuum model, eV": 0.03}, {"line": "O 1s", "layer": "amorphous Al₂O₃", "inner_atoms": 39, "of_which_a_hole_counts_in_the_mean": 3, "shift_eV": "the zero", "standard_deviation_of_their_initial_state_shifts_in_PBEsol_eV": 0.45, "slope_of_the_layer's_initial_state_shifts_along_z_in_PBEsol_eV_per_nm": -0.11, "part of the line that is screening by the other layers, in the continuum model, eV": -0.04}], "the_same_atoms_in_the_clean_stack": [{"atom": "O138", "place": "1.5 Å into the amorphous InGa₃Zn₂O₈ from interface 1", "bonds_angstrom": {"Ga3": 1.845, "Ga14": 1.869, "Zn59": 1.978}, "bond_angles_degrees": [96, 126, 138], "iao_charge": -0.92, "O 1s shift, eV": {"HSE06": -0.43, "r²SCAN": -0.38, "PBEsol": -0.34}, "parts_of_PBEsol's_shift_eV": {"initial_state": -0.56, "final_state": 0.22}}, {"atom": "O115", "place": "2.2 Å into the amorphous Al₂O₃ from interface 1", "bonds_angstrom": {"Al157": 1.791, "Al182": 1.828, "Al146": 1.859}, "bond_angles_degrees": [98, 109, 151], "iao_charge": -0.89, "O 1s shift, eV": {"HSE06": 0.29, "r²SCAN": 0.26, "PBEsol": 0.22}, "parts_of_PBEsol's_shift_eV": {"initial_state": 0.32, "final_state": -0.1}}], "with_the_defect": [{"charge": "+2", "net_spin_moment_mu_B": 0, "Fermi levels at which our DFT code's HSE06 has it lowest of the charges that stayed at the defect, in eV over the valence edge of amorphous InGa₃Zn₂O₈ where that layer comes nearest, in a gap of 2.86 eV": [0.0, 2.75], "place": "0.6 Å into the amorphous InGa₃Zn₂O₈ from interface 1", "new_bonds_angstrom": {"Ga3–O103": 1.89, "Ga7–O117": 1.97, "Ga11–O264": 2.1, "Ga24–O110": 2.26, "Ga29–O104": 2.04, "Ga29–O261": 2.25, "In31–O75": 2.37, "Zn59–O266": 2.14, "O84–Sn271": 1.97, "O97–Al187": 1.95, "O115–Sn271": 2.18, "O134–Al182": 2.16, "O138–Sn271": 2.02, "O138–H272": 0.97, "Al150–O236": 1.89, "Al178–O199": 1.99, "O260–Sn271": 2.15, "O264–Sn271": 1.95}, "broken_bonds_angstrom": {"Ga3–O138": 3.28, "Ga6–O258": 3.11, "Ga24–O132": 3.1, "In31–O117": 3.4, "In33–O224": 3.2, "In38–O266": 2.92, "Zn59–O84": 2.56, "Al150–O199": 2.87, "Al187–O249": 2.49}, "atoms_with_a_hole": [{"atom": "Sn271", "which": "added", "place": "0.1 Å into the amorphous Al₂O₃ from interface 1", "bonds_angstrom": {"O264": 1.951, "O84": 1.971, "O138": 2.022, "O260": 2.153, "O115": 2.179}, "iao_charge": 1.77, "Sn 3d₅/₂ binding energy on a scale that puts the mean O 1s line of the amorphous Al₂O₃ at 531 eV, eV": {"HSE06": 487.78, "r²SCAN": 487.47, "PBEsol": 487.27}}, {"atom": "O138", "which": "bonded to the added H and Sn", "place": "1.5 Å into the amorphous InGa₃Zn₂O₈ from interface 1", "bonds_angstrom": {"H272": 0.973, "Zn59": 2.014, "Sn271": 2.022}, "bond_angles_degrees": [106, 113, 118], "iao_charge": -0.9, "O 1s shift, eV": {"HSE06": 1.22, "r²SCAN": 1.22, "PBEsol": 1.07}, "parts_of_PBEsol's_shift_eV": {"initial_state": 0.39, "final_state": 0.68}, "change_eV": {"HSE06": 1.65, "r²SCAN": 1.6, "PBEsol": 1.41}, "parts_of_PBEsol's_change_eV": {"initial_state": 0.95, "final_state": 0.46}}, {"atom": "O115", "which": "bonded to the added Sn", "place": "2.0 Å into the amorphous Al₂O₃ from interface 1", "bonds_angstrom": {"Al157": 1.83, "Al146": 1.981, "Al182": 2.057, "Sn271": 2.179}, "iao_charge": -0.84, "O 1s shift, eV": {"HSE06": 1.12, "r²SCAN": 1.06, "PBEsol": 0.99}, "parts_of_PBEsol's_shift_eV": {"initial_state": 1.58, "final_state": -0.59}, "change_eV": {"HSE06": 0.83, "r²SCAN": 0.8, "PBEsol": 0.77}, "parts_of_PBEsol's_change_eV": {"initial_state": 1.26, "final_state": -0.49}}], "near_atoms_angstrom": {"O138": [-0.03, -0.28, -0.89], "H272": [-0.99, -0.38, -0.73], "Sn271": [0.99, 0.38, 0.72], "O260": [-0.5, -0.68, 1.85], "O264": [0.36, 2.21, 0.98], "O84": [2.51, -0.2, -0.39], "Zn59": [0.98, -1.89, -1.57], "O268": [-2.65, -0.86, -0.37], "Al180": [-2.51, -0.87, 1.52], "O115": [1.91, -0.22, 2.61], "O62": [1.08, -2.76, 1.5], "O266": [-0.92, -2.46, -2.38], "Al157": [0.35, -0.22, 3.55], "O262": [-0.52, 1.36, 3.44], "Ga3": [-2.54, -2.26, -1.62], "O225": [3.28, 1.63, 1.31], "Ga7": [3.83, 1.19, -0.48], "O74": [-3.21, 1.42, -2.2], "Ga12": [-4.01, 0.0, -1.4]}, "PBEsol's initial-state changes of the near atoms' lines, with no hole, eV": {"O138 1s": 0.95, "O260 1s": 0.36, "O264 1s": 0.85, "O84 1s": 0.0, "Zn59 2p": 0.54, "O268 1s": 0.97, "Al180 2p": 0.34, "O115 1s": 1.26, "O62 1s": 0.36, "O266 1s": 0.49, "Al157 2p": 0.49, "O262 1s": 0.31, "Ga3 2p": 0.64, "O225 1s": 0.03, "Ga7 2p": -0.03, "O74 1s": 0.91, "Ga12 2p": 0.96}}, {"charge": "0", "net_spin_moment_mu_B": 0, "Fermi levels at which our DFT code's HSE06 has it lowest of the charges that stayed at the defect, in eV over the valence edge of amorphous InGa₃Zn₂O₈ where that layer comes nearest, in a gap of 2.86 eV": [2.76, 2.86], "place": "1.1 Å into the amorphous InGa₃Zn₂O₈ from interface 1", "new_bonds_angstrom": {"Ga3–O103": 2.17, "Ga11–O264": 2.11, "O84–Sn271": 2.17, "O138–H272": 0.98, "O260–Sn271": 2.28, "O264–Sn271": 2.07}, "atoms_with_a_hole": [{"atom": "Sn271", "which": "added", "place": "0.8 Å into the amorphous InGa₃Zn₂O₈ from interface 1", "bonds_angstrom": {"O264": 2.07, "O84": 2.169, "O260": 2.278}, "bond_angles_degrees": [97, 100, 104], "iao_charge": 1.01, "Sn 3d₅/₂ binding energy from the valence edge of amorphous InGa₃Zn₂O₈, eV": {"HSE06": 483.83, "r²SCAN": 484.46, "PBEsol": 484.71}}, {"atom": "O138", "which": "bonded to the added H", "place": "1.6 Å into the amorphous InGa₃Zn₂O₈ from interface 1", "bonds_angstrom": {"H272": 0.976, "Ga3": 1.908, "Zn59": 2.043}, "bond_angles_degrees": [97, 109, 141], "iao_charge": -0.89, "O 1s shift, eV": {"HSE06": 0.48, "r²SCAN": 0.53, "PBEsol": 0.44}, "parts_of_PBEsol's_shift_eV": {"initial_state": -0.23, "final_state": 0.67}, "change_eV": {"HSE06": 0.91, "r²SCAN": 0.9, "PBEsol": 0.78}, "parts_of_PBEsol's_change_eV": {"initial_state": 0.33, "final_state": 0.45}}, {"atom": "O115", "which": "4.1 Å from the defect's centre", "place": "2.2 Å into the amorphous Al₂O₃ from interface 1", "bonds_angstrom": {"Al157": 1.782, "Al182": 1.83, "Al146": 1.835}, "bond_angles_degrees": [99, 107, 152], "iao_charge": -0.89, "O 1s shift, eV": {"HSE06": 0.22, "r²SCAN": 0.2, "PBEsol": 0.17}, "parts_of_PBEsol's_shift_eV": {"initial_state": 0.21, "final_state": -0.04}, "change_eV": {"HSE06": -0.07, "r²SCAN": -0.06, "PBEsol": -0.06}, "parts_of_PBEsol's_change_eV": {"initial_state": -0.11, "final_state": 0.05}}], "near_atoms_angstrom": {"O138": [-0.33, -0.94, -0.53], "Sn271": [0.22, 1.88, 0.31], "H272": [-0.22, -1.88, -0.31], "Zn59": [1.62, -0.56, -0.99], "O260": [-0.44, 0.82, 2.21], "O84": [2.21, 1.06, 0.08], "Ga3": [-2.1, -0.67, -1.2], "O62": [1.3, -1.29, 1.97], "O268": [-2.64, 0.59, 0.13], "Al192": [-0.31, -1.01, 2.77], "O226": [-1.98, -1.16, 2.17], "Al180": [-2.43, 0.63, 1.97], "O112": [2.02, -2.44, -0.63], "O266": [-1.49, -0.57, -2.97], "O216": [-0.2, -3.33, 0.81], "Al179": [1.64, -2.85, 1.06], "Zn47": [-2.06, -2.81, 0.96], "O246": [-2.85, -2.36, -0.74], "O264": [0.53, 3.75, 1.14], "O115": [2.1, 1.4, 3.28]}, "PBEsol's initial-state changes of the near atoms' lines, with no hole, eV": {"O138 1s": 0.33, "Zn59 2p": 0.24, "O260 1s": -0.12, "O84 1s": 0.05, "Ga3 2p": -0.11, "O62 1s": -0.01, "O268 1s": 0.06, "Al192 2p": -0.01, "O226 1s": -0.09, "Al180 2p": -0.05, "O112 1s": -0.07, "O266 1s": 0.03, "O216 1s": -0.13, "Al179 2p": -0.07, "Zn47 2p": -0.03, "O246 1s": -0.05, "O264 1s": 0.2}}], "agreement_of_the_functionals_on_the_changes": {"margin": 0.1, "all methods": {"on_each_atom's_sign": {"agree": 3, "disagree": 0, "too_close_to_tell": 1}, "on_each_pair's_order": {"agree": 5, "disagree": 0, "too_close_to_tell": 1}}, "r²SCAN against HSE06": {"on_each_atom's_sign": {"agree": 3, "disagree": 0, "too_close_to_tell": 1}, "on_each_pair's_order": {"agree": 5, "disagree": 0, "too_close_to_tell": 1}, "mean_difference": -0.02, "mean_absolute_difference_as_percent_of_the_mean_size": 2.9, "mean_absolute_difference_in_changes_between_atoms_as_percent_of_their_mean_size": 3.8}, "PBEsol against HSE06": {"on_each_atom's_sign": {"agree": 3, "disagree": 0, "too_close_to_tell": 1}, "on_each_pair's_order": {"agree": 5, "disagree": 0, "too_close_to_tell": 1}, "mean_difference": -0.105, "mean_absolute_difference_as_percent_of_the_mean_size": 12.7, "mean_absolute_difference_in_changes_between_atoms_as_percent_of_their_mean_size": 15.6}}, "median minutes for one hole on 32 CPUs, with each functional starting from the last one's orbitals": {"PBEsol": 9.1, "r²SCAN": 5.8, "HSE06": 62.7}, "run_times": ["single points of the ground state in VASP, in PBEsol, then r²SCAN, then HSE06, 3 runs (270 to 271 atoms): 4,331 to 6,343 s each on 32 vCPUs (AMD EPYC, Intel Xeon).", "single points with a core hole in VASP, in PBEsol, then r²SCAN, then HSE06, 14 runs (270 to 271 atoms): 3,157 to 7,049 s each on 32 vCPUs (AMD EPYC)."]}